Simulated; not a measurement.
{"formula": "Co2Al2Si", "space_group": "P-3m1", "property": "surface energy and work function", "of": {"face": "(1 0 -1 0)", "terminations": ["Si, with CoAl at 1.11 Å beneath it as cut", "CoAl, with CoAl at 1.11 Å beneath it as cut"]}, "method": {"name": "r²SCAN on a slab", "program": "dft", "known_error": "In our r²SCAN tests, work functions were 0.2 eV too low on average and up to 0.7 (37 faces of 16 crystals), and five elements' mean surface energies within 21% of measurement; compounds' are untested."}, "notes": ["The slab has no spin, so any moment that Co would take up at the face is left out.", "The surface stress is rough: in our test on one face of a metal, it went from 0.8 to 1.9 N/m with the mesh and the thickness.", "The slab's two sides differ, so its energy and stress are their means, and any pair of numbers is in the order of the terminations.", "The slab is bare and stoichiometric. A learned potential (PET-OMat) chose its cut and starting positions, from which r²SCAN relaxed it, with its middle held. A reconstruction may have been missed, and no other thickness was tried.", "The remaining notes are on the crystal's structure and ground state.", "r²SCAN puts the magnetic metals Cr, Fe and Co too low in energy beside many of their compounds, so one that has been made can seem unstable, most of all where that element is among its competing phases."], "values": {"mean_surface_energy_J_per_m2": 2.16, "work_function_eV": [4.53, 4.46], "mean_tensile_surface_stress_averaged_over_directions_N_per_m": 1.0, "outer_atoms_move_out_from_slab_middle_A": [{"Si": -0.15}, {"Co": -0.15, "Al": -0.05}]}, "structure": {"cell": {"a": 3.86, "c": 4.907}, "sites": [["Co", "2d", "1/3", "2/3", 0.1381], ["Al", "2d", "1/3", "2/3", 0.6444], ["Si", "1a", 0, 0, 0]], "relaxed_in": "r²SCAN", "starting_structure": "a calculated one from the Alexandria database", "slab": {"atoms": 25, "thickness_A": 16.7, "surface_cell": {"a": 3.86, "b": 4.91, "gamma": 90.0}}}, "ground_state": {"method": "r²SCAN", "program": "dft", "energy_above_hull_meV_per_atom": 31, "magnetic_order": "none"}, "notes_on_the_results": {"notes": ["The cut breaks 15.8 Al–Si (2.83 Å), 15.8 Co–Si (2.33 Å), 10.6 Co–Al (2.47 Å), 5.3 Al–Al (2.64 Å) and 5.3 Co–Co (2.61 Å) bonds per nm², for the two new faces together.", "Another cut of this face gives 2.17 J/m²."]}, "run_times": {"this_property": ["The learned potential PET-OMat, first guess at the structure, which DFT may not use (5 atoms): 12 s on 4 vCPUs (Intel Xeon).", "The learned potential PET-OMat, screening and relaxations of candidate slabs, 3 runs (at most 112 atoms): from 33 s (1 face) to 2.5 min (12 faces) on 16 vCPUs (AMD EPYC), summing to 3.8 min.", "r²SCAN relaxation in a fixed cell (15 atoms, 100 k-points, cell with vacuum, 5 steps): 23 s on 4 vCPUs (Intel Xeon 6975P-C).", "r²SCAN relaxation in a fixed cell, 3 runs (cell with vacuum): from 35 s (30 atoms, 60 k-points, 4 steps) to 87 s (50 atoms, 40 k-points, 5 steps) on 16 vCPUs (AMD EPYC), summing to 2.7 min.", "r²SCAN single point, 4 runs: from 10 s (5 atoms, 14×14×14 k-mesh) to 2.2 min (5 atoms, 4,704 k-points) on 4 vCPUs (Intel Xeon), summing to 3.9 min.", "r²SCAN single point, 4 runs: from 26 s (10 atoms, 1,680 k-points) to 80 s (50 atoms, 84 k-points, cell with vacuum) on 16 vCPUs (AMD EPYC), summing to 3.2 min.", "Together these used 2.9 vCPU-hours.", "These runs were for 4 cuts of its faces together."]}}